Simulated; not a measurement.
{"material": "R-3m Bi₄Se₃(0001) on R32 Ni₃Se₂(01-12)", "family": "joints between two conductors", "design": {"substrate": "Ni3Se2", "film": "Bi4Se3", "fit": 1}, "method": "One abrupt interface between two stoichiometric slabs in vacuum, at 0 K, with the film strained to the substrate. Indices are on the axes of each space group's standard setting. Each crystal was relaxed beforehand in r²SCAN+rVV10 in VASP. The learned potential PET-MAD ranked its faces and endings, and with D3 chose the arrangement, and but for magnetic metals and some other magnets set the film's thinning and inner displacements and each slab's far face, which DFT holds as they are. r²SCAN+rVV10 in our DFT code (PAW, 480 eV, dipole correction) relaxed up to 6 Å on each side of the interface, and the same atoms of each slab alone, for up to three pairs of endings. The values are those of the pair with the highest work of separation less the cost of its two cuts, which is the potential's less what the bare slabs gain in DFT.", "check_against_measurements": {"summary": "The works were compared with published values for 30 pairs. The 6 pairs of solid elements, whose values rest on estimated surface energies, were 0.27 J/m² off (root mean square), but the 24 of a metal on a carbide, nitride or boride, mostly measured as liquid drops and then raised by 28% (the median by which the solid metals' calculated surface energies exceed their liquids' measured surface tensions), were 1.3 J/m² too high on average, and their differences hardly beat predicting none (1.15 against 1.26 J/m²). The work functions of 41 faces, nearly all of elements, were 0.31 eV off, and 0.11 eV too low on average. Works between other compounds, and the distance, are unchecked. About a fifth of the library was added after this comparison: most of its magnets, ordered alloys and semimetals, every crystal of over 24 atoms, and those with Pr, Nd or a noble gas.", "properties": {"work of separation": {"bar": "missed, with an error in a change of 1.18 J/m², against a bar of 0.45 and 1.44 for predicting no change", "least_change_taken_as_resolved": "1.45 J/m²"}, "contact potential": {"bar": "missed, with an error in a change of 0.41 eV, against a bar of 0.30 and 0.82 for predicting no change", "least_change_taken_as_resolved": "0.45 eV"}}}, "warnings": ["Nothing tests how far the two crystals would react in time, or whether this interface could be grown. Other faces, endings or oxygen contents can give very different values."], "caution": "Some of these results are doubtful; see the notes after them.", "substrate": {"formula": "Ni3Se2", "space_group": "R32", "lattice_lengths_A": [5.96, 5.96, 7.173], "face": "(01-12)", "cells_in_the_ending": 1, "outer_planes_before_relaxing": "Se, Ni at 0.8 Å, Ni at 1.5 Å, Ni at 2.3 Å (the cut goes through a plane of Se₂, and leaves it partly filled, with Se)", "on_the_relaxed_bare_face": "each element's outermost atom lies at a depth of 0.0 Å for Se and 0.8 Å for Ni", "bare_work_function_eV": 4.9}, "film": {"formula": "Bi4Se3", "space_group": "R-3m", "lattice_lengths_A": [4.275, 4.275, 40.73], "face": "(0001)", "cells_in_the_ending": 1, "outer_planes_before_relaxing": "Bi, Bi at 1.7 Å", "on_the_relaxed_bare_face": "each element's outermost atom lies at a depth of 0.0 Å for Bi and 4.5 Å for Se", "note": "The lattice lengths are the unstrained crystal's, and the bare levels the strained film's.", "bare_work_function_eV": 4.19}, "fit": "10 cells of Bi₄Se₃(0001) on 6 of Ni₃Se₂(01-12), with [10-10] along [2-201], in 149.8 Å² and 190 atoms; the film is strained by −1.6% and −3.8% in the plane and +4.8% along its normal", "values": {"work_of_separation_J_per_m2": 0.3, "shortest_distance_across_A": 2.83, "contact_potential_eV": -0.7}, "standard_errors": {}, "definitions": {"work_of_separation_J_per_m2": "The energy to part the interface into two relaxed slabs, with the film still strained.", "shortest_distance_across_A": "The shortest distance between an atom of the substrate and one of the film.", "contact_potential_eV": "The film's work function less the substrate's, on the bare faces that join."}, "search": ["the learned potential PET-MAD, with D3's dispersion, relaxed 32 placings of 2 pairs of endings, and has a work of separation of 0.31 J/m² for this one", "Ni₃Se₂ ends, before relaxing and in one cell of its face, in Se, Ni at 0.8 Å, Ni at 1.5 Å, Ni at 2.3 Å (the cut goes through a plane of Se₂, and leaves it partly filled, with Se)", "Bi₄Se₃ ends, before relaxing and in one cell of its face, in Bi, Bi at 1.7 Å"], "other_endings": ["in the same DFT with Bi₄Se₃ ending in Se, Bi at 1.5 Å, which ranks 0.10 J/m² behind: contact potential −0.27 eV and work of separation 0.21 J/m², with a bare work function of 4.63 eV for Bi₄Se₃ and Se–Se nearest across (its joined cell's furthest atom, of Ni, moved 0.32 Å)"], "bonding": "shortest distance across 2.83 Å (Bi–Ni, the film's atom first); contacts within 1.17 times their covalent radii and 0.7 Å of both atoms' shortest: Bi–Ni 1.3 per nm² at 2.83–2.95 Å", "structure": {"cell_A": [[4.19, 5.96, 0.0], [-16.76, 11.919, 0.0], [0.0, 0.0, 40.32]], "symbols": "Se Ni Ni Ni Se Se Ni Ni Ni Se Se Ni Ni Ni Se Se Ni Ni Ni Se Se Ni Ni Ni Se Se Ni Ni Ni Se Se Ni Ni Ni Se Se Ni Ni Ni Se Se Ni Ni Ni Se Se Ni Ni Ni Se Se Ni Ni Ni Se Se Ni Ni Ni Se Se Ni Ni Ni Se Se Ni Ni Ni Se Se Ni Ni Ni Se Se Ni Ni Ni Se Se Ni Ni Ni Se Se Ni Ni Ni Se Se Ni Ni Ni Se Se Ni Ni Ni Se Se Ni Ni Ni Se Se Ni Ni Ni Se Se Ni Ni Ni Se Se Ni Ni Ni Se Se Bi Se Bi Se Bi Bi Se Bi Se Bi Se Bi Bi Se Bi Se Bi Se Bi Bi Se Bi Se Bi Se Bi Bi Se Bi Se Bi Se Bi Bi Se Bi Se Bi Se Bi Bi Se Bi Se Bi Se Bi Bi Se Bi Se Bi Se Bi Bi Se Bi Se Bi Se Bi Bi Se Bi Se Bi Se Bi Bi", "substrate_atoms": 120, "positions_from_the_learned_potential_A": [[-11.8, 14.84, 7.18], [-9.71, 15.31, 8.0], [-8.38, 13.45, 8.85], [-11.72, 15.7, 9.41], [-11.56, 11.91, 10.1], [-9.62, 14.91, 10.25], [-9.5, 12.67, 10.91], [-12.67, 10.45, 11.63], [-11.61, 12.65, 12.36], [-11.56, 14.9, 13.06], [-9.54, 11.92, 13.17], [-9.48, 15.64, 13.86], [-8.44, 13.43, 14.59], [-11.57, 15.66, 15.3], [-11.49, 11.94, 15.97], [-9.54, 14.89, 16.14], [-9.41, 12.71, 16.82], [-12.6, 16.42, 17.36], [-11.44, 12.39, 18.23], [-9.35, 11.81, 19.02], [-7.61, 8.88, 7.18], [-5.52, 9.35, 8.0], [-4.2, 7.49, 8.85], [-7.53, 9.74, 9.41], [-7.37, 5.95, 10.1], [-5.43, 8.95, 10.25], [-5.31, 6.71, 10.91], [-4.29, 10.45, 11.63], [-7.42, 6.7, 12.36], [-7.37, 8.94, 13.06], [-5.35, 5.96, 13.17], [-5.29, 9.68, 13.87], [-4.25, 7.48, 14.59], [-7.39, 9.69, 15.31], [-7.31, 5.97, 15.97], [-5.35, 8.94, 16.15], [-5.23, 6.75, 16.79], [-8.5, 10.46, 17.37], [-7.24, 6.47, 18.22], [-5.16, 5.84, 18.98], [-11.8, 8.88, 7.18], [-9.71, 9.35, 8.0], [-8.38, 7.49, 8.85], [-11.72, 9.74, 9.41], [-7.37, 11.91, 10.1], [-9.62, 8.95, 10.25], [-5.31, 12.67, 10.91], [-8.48, 10.45, 11.63], [-7.42, 12.65, 12.36], [-11.56, 8.94, 13.06], [-5.35, 11.92, 13.17], [-9.48, 9.68, 13.86], [-8.43, 7.47, 14.58], [-11.58, 9.69, 15.3], [-7.3, 11.93, 15.96], [-9.54, 8.94, 16.13], [-9.41, 6.76, 16.78], [-12.66, 10.46, 17.35], [-7.26, 12.4, 18.2], [-5.16, 11.93, 18.99], [-3.42, 8.88, 7.18], [-1.33, 9.35, 8.0], [-0.01, 7.49, 8.85], [-3.34, 9.74, 9.41], [-3.18, 5.95, 10.1], [-1.24, 8.95, 10.25], [-1.12, 6.71, 10.91], [-4.29, 4.49, 11.63], [-3.23, 6.7, 12.36], [-3.18, 8.94, 13.06], [-1.16, 5.96, 13.17], [-1.1, 9.67, 13.87], [-0.04, 7.46, 14.61], [-3.21, 9.69, 15.33], [-3.11, 5.98, 15.94], [-1.15, 8.93, 16.15], [-1.03, 6.75, 16.82], [-4.31, 10.49, 17.4], [-3.11, 6.52, 18.17], [-1.11, 5.75, 18.95], [0.77, 2.92, 7.18], [-13.9, 15.31, 8.0], [-12.57, 13.45, 8.85], [0.85, 3.78, 9.41], [-15.75, 11.91, 10.1], [-13.81, 14.91, 10.25], [-13.69, 12.67, 10.91], [-12.67, 16.41, 11.63], [-15.8, 12.65, 12.36], [1.01, 2.98, 13.06], [-13.72, 11.92, 13.17], [-13.67, 15.64, 13.86], [-12.62, 13.44, 14.59], [1.0, 3.73, 15.32], [-15.67, 11.96, 16.0], [-13.71, 14.91, 16.14], [-13.6, 12.73, 16.81], [-0.1, 4.46, 17.39], [-15.65, 12.5, 18.3], [-13.55, 11.79, 18.97], [-3.42, 2.92, 7.18], [-1.33, 3.39, 8.0], [-0.01, 1.53, 8.85], [-3.34, 3.78, 9.41], [1.01, 5.95, 10.1], [-1.24, 2.99, 10.25], [3.07, 6.71, 10.91], [-0.1, 4.49, 11.63], [0.96, 6.7, 12.36], [-3.18, 2.98, 13.06], [3.03, 5.96, 13.17], [-1.09, 3.72, 13.86], [-0.06, 1.51, 14.61], [-3.19, 3.72, 15.3], [1.08, 5.98, 16.07], [-1.16, 2.96, 16.14], [-1.05, 0.8, 16.87], [-4.27, 4.5, 17.35], [1.09, 6.37, 18.44], [3.24, 5.74, 19.0], [-2.91, 4.52, 33.14], [-0.53, 4.33, 31.61], [1.87, 4.15, 29.66], [0.49, 2.18, 27.79], [-0.48, 4.37, 26.21], [2.07, 4.07, 22.79], [-2.91, 4.56, 21.46], [0.44, 2.13, 33.14], [-13.94, 13.86, 31.61], [-11.54, 13.68, 29.66], [-12.92, 11.72, 27.79], [-13.89, 13.91, 26.22], [-11.49, 13.99, 23.65], [0.67, 2.23, 20.82], [0.86, 6.3, 33.14], [3.24, 6.11, 31.61], [-15.31, 11.9, 29.66], [-12.5, 15.89, 27.79], [3.29, 6.16, 26.22], [-15.43, 12.08, 22.97], [1.01, 6.5, 21.35], [-12.97, 11.67, 33.14], [-10.58, 11.48, 31.61], [-8.19, 11.3, 29.66], [-9.56, 9.33, 27.79], [-10.53, 11.55, 26.23], [-8.27, 11.32, 23.63], [-12.63, 11.79, 21.96], [-12.55, 15.84, 33.14], [-10.16, 15.65, 31.61], [-11.96, 9.51, 29.66], [-9.15, 13.5, 27.79], [-10.1, 15.72, 26.22], [-11.84, 9.54, 23.76], [-12.12, 15.74, 21.23], [-9.61, 9.28, 33.14], [-7.23, 9.09, 31.61], [-4.84, 8.92, 29.66], [-6.21, 6.95, 27.79], [-7.16, 9.16, 26.22], [-4.62, 8.82, 23.57], [-9.57, 9.32, 21.79], [-9.2, 13.46, 33.14], [-6.81, 13.27, 31.61], [-8.61, 7.13, 29.66], [-5.79, 11.12, 27.79], [-6.76, 13.31, 26.23], [-8.59, 7.2, 23.72], [-9.07, 13.64, 21.88], [-6.26, 6.9, 33.14], [-3.88, 6.71, 31.61], [-1.48, 6.53, 29.66], [-2.86, 4.57, 27.79], [-3.82, 6.74, 26.23], [-1.43, 6.59, 23.14], [-6.28, 7.03, 21.82], [-5.84, 11.07, 33.14], [-3.46, 10.88, 31.61], [-5.25, 4.74, 29.66], [-2.44, 8.74, 27.79], [-3.41, 10.94, 26.23], [-5.26, 4.64, 23.34], [-5.77, 11.11, 22.03], [-2.49, 8.69, 33.14], [-0.11, 8.5, 31.61], [-1.9, 2.36, 29.66], [0.91, 6.35, 27.79], [-0.05, 8.54, 26.23], [-1.47, 2.41, 22.99], [-2.53, 8.79, 21.39]], "relaxed_positions_A": [[-11.8, 14.84, 7.18], [-9.71, 15.31, 8.0], [-8.38, 13.45, 8.85], [-11.72, 15.7, 9.41], [-11.56, 11.91, 10.1], [-9.62, 14.91, 10.25], [-9.5, 12.67, 10.91], [-12.67, 10.45, 11.63], [-11.61, 12.65, 12.36], [-11.56, 14.9, 13.06], [-9.54, 11.92, 13.17], [-9.47, 15.63, 13.86], [-8.44, 13.44, 14.59], [-11.57, 15.66, 15.29], [-11.49, 11.94, 15.94], [-9.54, 14.88, 16.14], [-9.4, 12.67, 16.8], [-12.58, 16.4, 17.35], [-11.45, 12.38, 18.21], [-9.36, 11.79, 19.0], [-7.61, 8.88, 7.18], [-5.52, 9.35, 8.0], [-4.2, 7.49, 8.85], [-7.53, 9.74, 9.41], [-7.37, 5.95, 10.1], [-5.43, 8.95, 10.25], [-5.31, 6.71, 10.91], [-4.29, 10.45, 11.63], [-7.42, 6.7, 12.36], [-7.37, 8.94, 13.06], [-5.35, 5.96, 13.17], [-5.29, 9.68, 13.87], [-4.25, 7.49, 14.58], [-7.4, 9.69, 15.3], [-7.31, 5.98, 15.93], [-5.36, 8.93, 16.15], [-5.23, 6.71, 16.76], [-8.48, 10.44, 17.37], [-7.27, 6.46, 18.19], [-5.19, 5.82, 18.95], [-11.8, 8.88, 7.18], [-9.71, 9.35, 8.0], [-8.38, 7.49, 8.85], [-11.72, 9.74, 9.41], [-7.37, 11.91, 10.1], [-9.62, 8.95, 10.25], [-5.31, 12.67, 10.91], [-8.48, 10.45, 11.63], [-7.42, 12.65, 12.36], [-11.56, 8.94, 13.06], [-5.35, 11.92, 13.17], [-9.48, 9.68, 13.87], [-8.44, 7.49, 14.58], [-11.59, 9.69, 15.3], [-7.3, 11.94, 15.94], [-9.55, 8.93, 16.14], [-9.41, 6.72, 16.77], [-12.65, 10.44, 17.35], [-7.27, 12.39, 18.21], [-5.16, 11.88, 18.98], [-3.42, 8.88, 7.18], [-1.33, 9.35, 8.0], [-0.01, 7.49, 8.85], [-3.34, 9.74, 9.41], [-3.18, 5.95, 10.1], [-1.24, 8.95, 10.25], [-1.12, 6.71, 10.91], [-4.29, 4.49, 11.63], [-3.23, 6.7, 12.36], [-3.18, 8.94, 13.06], [-1.16, 5.96, 13.17], [-1.1, 9.67, 13.88], [-0.05, 7.46, 14.6], [-3.22, 9.68, 15.32], [-3.12, 5.98, 15.92], [-1.16, 8.91, 16.14], [-1.03, 6.71, 16.81], [-4.3, 10.46, 17.39], [-3.13, 6.48, 18.17], [-1.13, 5.71, 18.93], [0.77, 2.92, 7.18], [-13.9, 15.31, 8.0], [-12.57, 13.45, 8.85], [0.85, 3.78, 9.41], [-15.75, 11.91, 10.1], [-13.81, 14.91, 10.25], [-13.69, 12.67, 10.91], [-12.67, 16.41, 11.63], [-15.8, 12.65, 12.36], [1.01, 2.98, 13.06], [-13.72, 11.92, 13.17], [-13.67, 15.64, 13.87], [-12.63, 13.44, 14.59], [0.99, 3.73, 15.32], [-15.67, 11.97, 15.99], [-13.71, 14.9, 16.14], [-13.59, 12.7, 16.8], [-0.09, 4.44, 17.38], [-15.67, 12.48, 18.3], [-13.56, 11.78, 18.94], [-3.42, 2.92, 7.18], [-1.33, 3.39, 8.0], [-0.01, 1.53, 8.85], [-3.34, 3.78, 9.41], [1.01, 5.95, 10.1], [-1.24, 2.99, 10.25], [3.07, 6.71, 10.91], [-0.1, 4.49, 11.63], [0.96, 6.7, 12.36], [-3.18, 2.98, 13.06], [3.03, 5.96, 13.17], [-1.09, 3.71, 13.87], [-0.06, 1.52, 14.6], [-3.2, 3.72, 15.29], [1.07, 5.98, 16.04], [-1.18, 2.95, 16.13], [-1.04, 0.76, 16.86], [-4.27, 4.48, 17.35], [1.05, 6.34, 18.43], [3.21, 5.69, 18.96], [-2.9, 4.52, 33.18], [-0.51, 4.33, 31.65], [1.88, 4.15, 29.7], [0.5, 2.18, 27.83], [-0.47, 4.37, 26.25], [2.04, 4.15, 22.65], [-2.91, 4.6, 21.53], [0.45, 2.13, 33.18], [-13.92, 13.86, 31.65], [-11.53, 13.69, 29.7], [-12.9, 11.72, 27.83], [-13.89, 13.91, 26.26], [-11.53, 13.97, 23.66], [0.72, 2.23, 20.7], [0.87, 6.31, 33.18], [3.26, 6.12, 31.65], [-15.3, 11.9, 29.7], [-12.48, 15.89, 27.83], [3.3, 6.15, 26.26], [-15.35, 12.11, 22.87], [0.99, 6.58, 21.26], [-12.95, 11.67, 33.18], [-10.57, 11.48, 31.65], [-8.17, 11.3, 29.7], [-9.55, 9.34, 27.83], [-10.52, 11.55, 26.27], [-8.23, 11.32, 23.73], [-12.53, 11.74, 21.96], [-12.54, 15.84, 33.18], [-10.15, 15.65, 31.65], [-11.95, 9.52, 29.7], [-9.13, 13.51, 27.83], [-10.1, 15.72, 26.26], [-11.86, 9.55, 23.86], [-12.09, 15.72, 21.24], [-9.6, 9.29, 33.18], [-7.22, 9.1, 31.65], [-4.82, 8.92, 29.7], [-6.2, 6.95, 27.83], [-7.15, 9.15, 26.26], [-4.61, 8.85, 23.63], [-9.57, 9.33, 21.92], [-9.18, 13.46, 33.18], [-6.8, 13.27, 31.65], [-8.59, 7.13, 29.7], [-5.78, 11.12, 27.83], [-6.75, 13.31, 26.27], [-8.56, 7.17, 23.75], [-9.05, 13.62, 22.0], [-6.25, 6.9, 33.18], [-3.87, 6.71, 31.65], [-1.47, 6.54, 29.7], [-2.85, 4.57, 27.83], [-3.81, 6.74, 26.26], [-1.37, 6.61, 23.14], [-6.23, 7.03, 21.9], [-5.83, 11.07, 33.18], [-3.45, 10.88, 31.65], [-5.24, 4.75, 29.7], [-2.43, 8.74, 27.83], [-3.39, 10.93, 26.27], [-5.22, 4.66, 23.44], [-5.79, 11.1, 22.06], [-2.48, 8.69, 33.18], [-0.1, 8.5, 31.65], [-1.89, 2.36, 29.7], [0.92, 6.36, 27.83], [-0.04, 8.54, 26.26], [-1.41, 2.4, 22.89], [-2.49, 8.84, 21.49]], "largest_force_eV_per_A": 0.035}, "notes_on_the_results": {"warnings": ["Bi₄Se₃ has few states at its Fermi level, which its faces, strain or doping can therefore move, and it's calculated without spin–orbit coupling."]}, "run_times": ["structure search with the learned potential PET-MAD and D3 (190 atoms): 162 s on 16 vCPUs (Intel Xeon).", "r²SCAN+rVV10 relaxation of a slab in our DFT code, 5 runs (70 to 190 atoms): 96 to 971 s each on 16 vCPUs (AMD EPYC, Intel Xeon).", "r²SCAN+rVV10 single point of a slab in our DFT code, 2 runs (190 atoms): 487 to 682 s each on 60 vCPUs (Intel Xeon).", "r²SCAN+rVV10 single point of a slab in our DFT code, 3 runs (70 to 120 atoms): 120 to 342 s each on 16 vCPUs (AMD EPYC)."]}